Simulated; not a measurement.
{"material": "amorphous P₀.₇Ti₀.₃O₂.₃₅ on Ge₇Sn", "family": "amorphous insulators on silicon, germanium and other cubic channels", "design": {"channel": "Ge7Sn", "host": "P", "guest": "Ti", "share": 0.3, "nitrogen": 0}, "what": "one cell of amorphous P₀.₇Ti₀.₃O₂.₃₅", "formula": "Ti10O75P22", "method": "Quenched from the melt with the learned potential PET-MAD, which also gave the vibrations, and relaxed with its cell in r²SCAN (our DFT code). The gap with vibrations is from one snapshot, so its difference from the gap at rest is noisy. A gap is at Γ. It passes over one filled level for every 20 anions, and up to as many empty ones that are spread over fewer than ten atoms. The optical permittivity is from r²SCAN in VASP.", "check_against_measurements": {"summary": "This method failed its check, against internal photoemission from one group on 12 channels and photoemission from seven groups on silicon. Between channels, a change in the insulator's conduction edge over the channel's valence edge was 0.68 eV off (root mean square), where 0.5 was allowed and predicting no change gives 0.70. A change of insulator was 0.69 eV off for electrons, against 0.64, and 0.87 for holes, against 0.92. Without silica, both were about twice as far off as predicting no change. Against internal photoemission, the conduction edges of insulators other than silica lay 0.5 eV too low on silicon, on average, and 0.5 eV too high on germanium. Barriers for holes were 0.7 eV too high on average, and Al₂O₃'s and HfO₂'s on silicon 0.9 to 2.3 eV too high. Nine of the alloy channels weren't compared, SiGe among them. The channel's gap, which the barrier for electrons subtracts, is unchecked, as are the density, the permittivity and the bonds.", "properties": {}}, "caveats": ["By our own rule, a cell is partly crystallised if its cations' strongest Bragg peak is over half a perfect crystal's. Glassy ones have 0.15 to 0.4 of it, and some lie between.", "The hybrid's gaps of these glasses can miss those of real films by about 2 eV either way. Silica's is 9.9 eV against a measured 8.9 (Afanas'ev and Stesmans, 2000)."], "quench_ps": 14.4, "partly_crystallised": false, "density_g_cm3": 2.301, "optical_permittivity_zz": 2.604, "gap_ev": {"r2scan": 2.73, "hse06": 4.021, "dielectric_dependent_pbe0": 6.184, "dielectric_dependent_pbe0_with_vibrations": 6.045}, "cations": {"P": {"anions_around": 4.0, "median_bond_angstrom": 1.542}, "Ti": {"anions_around": 5.5, "median_bond_angstrom": 1.918}}, "largest_force_left_ev_angstrom": 0.038, "structure_from_learned_potential": {"lattice_angstrom": [[11.988, 0.0, 0.0], [0.0, 11.988, 0.0], [0.0, 0.0, 11.988]], "sites_fractional": [["Ti", 0.5276, 0.1715, 0.8555], ["P", 0.5763, 0.9419, 0.5412], ["Ti", 0.747, 0.8033, 0.7079], ["O", 0.629, 0.4687, 0.7708], ["P", 0.1223, 0.6396, 0.0616], ["O", 0.1142, 0.6764, 0.4706], ["P", 0.4409, 0.3168, 0.6278], ["O", 0.7307, 0.079, 0.3086], ["O", 0.7649, 0.3951, 0.1655], ["O", 0.1972, 0.2836, 0.8227], ["O", 0.6467, 0.6753, 0.2206], ["Ti", 0.1432, 0.4255, 0.8815], ["O", 0.1241, 0.0305, 0.3598], ["O", 0.3475, 0.0447, 0.0872], ["O", 0.4369, 0.8508, 0.8219], ["O", 0.3099, 0.4598, 0.1889], ["O", 0.8862, 0.7928, 0.8207], ["O", 0.7229, 0.3681, 0.5914], ["P", 0.044, 0.0317, 0.9339], ["Ti", 0.6904, 0.3233, 0.7525], ["P", 0.2738, 0.2044, 0.7633], ["P", 0.6981, 0.0623, 0.7028], ["O", 0.8628, 0.2399, 0.2826], ["O", 0.6876, 0.6588, 0.7078], ["O", 0.9964, 0.6548, 0.0406], ["O", 0.3499, 0.6688, 0.185], ["O", 0.5191, 0.856, 0.215], ["P", 0.6209, 0.7841, 0.1754], ["Ti", 0.2367, 0.3248, 0.1519], ["O", 0.2649, 0.5726, 0.3562], ["O", 0.9697, 0.475, 0.9358], ["O", 0.0655, 0.2169, 0.4443], ["O", 0.9192, 0.0719, 0.3978], ["O", 0.4706, 0.3132, 0.5102], ["O", 0.1278, 0.4634, 0.4656], ["O", 0.6344, 0.052, 0.585], ["P", 0.0834, 0.8634, 0.1072], ["O", 0.1787, 0.3604, 0.0228], ["P", 0.4437, 0.1362, 0.1131], ["Ti", 0.1381, 0.9741, 0.6778], ["O", 0.3273, 0.2475, 0.6512], ["O", 0.0457, 0.8434, 0.6696], ["O", 0.2443, 0.9487, 0.5611], ["O", 0.7496, 0.3897, 0.3797], ["Ti", 0.0508, 0.3601, 0.3868], ["P", 0.2182, 0.0611, 0.089], ["O", 0.5308, 0.2571, 0.7069], ["O", 0.2365, 0.4885, 0.7887], ["O", 0.6342, 0.271, 0.8829], ["O", 0.7768, 0.6774, 0.9732], ["P", 0.9191, 0.436, 0.8211], ["O", 0.3636, 0.8321, 0.4222], ["O", 0.1781, 0.0561, 0.9652], ["O", 0.7507, 0.1755, 0.7039], ["O", 0.0257, 0.4041, 0.7609], ["O", 0.0043, 0.8356, 0.1932], ["O", 0.0489, 0.0472, 0.5621], ["O", 0.7765, 0.2072, 0.4691], ["O", 0.6294, 0.8437, 0.5998], ["O", 0.4161, 0.4273, 0.685], ["P", 0.0548, 0.088, 0.4409], ["O", 0.0404, 0.0093, 0.8115], ["O", 0.1401, 0.342, 0.2683], ["P", 0.9678, 0.7612, 0.7206], ["Ti", 0.6073, 0.9756, 0.2668], ["P", 0.6652, 0.7293, 0.9401], ["O", 0.777, 0.9644, 0.7093], ["O", 0.873, 0.743, 0.6328], ["O", 0.6769, 0.8188, 0.8521], ["O", 0.234, 0.8866, 0.7715], ["O", 0.1851, 0.1629, 0.1493], ["O", 0.358, 0.7908, 0.6309], ["P", 0.3448, 0.877, 0.5328], ["Ti", 0.9167, 0.6409, 0.9059], ["P", 0.5965, 0.5906, 0.764], ["O", 0.5124, 0.0885, 0.209], ["O", 0.9731, 0.1141, 0.9875], ["O", 0.275, 0.5704, 0.5612], ["O", 0.1642, 0.766, 0.0629], ["O", 0.6023, 0.7798, 0.0398], ["O", 0.9163, 0.3641, 0.5032], ["O", 0.7085, 0.883, 0.1927], ["O", 0.1481, 0.5945, 0.1814], ["O", 0.3719, 0.1758, 0.8416], ["O", 0.8321, 0.3439, 0.8182], ["P", 0.8255, 0.3749, 0.2676], ["P", 0.8216, 0.1451, 0.3617], ["P", 0.2804, 0.5789, 0.2262], ["O", 0.2988, 0.6891, 0.7916], ["O", 0.0276, 0.6656, 0.7828], ["O", 0.1757, 0.952, 0.1442], ["O", 0.5153, 0.134, 0.0087], ["O", 0.594, 0.9388, 0.4168], ["O", 0.2122, 0.1033, 0.7251], ["O", 0.1756, 0.5722, 0.9721], ["P", 0.795, 0.3393, 0.4944], ["P", 0.3364, 0.8096, 0.7655], ["O", 0.6057, 0.0529, 0.792], ["O", 0.0351, 0.9097, 0.9934], ["P", 0.1875, 0.58, 0.4652], ["O", 0.9376, 0.429, 0.292], ["Ti", 0.3332, 0.5629, 0.7009], ["O", 0.3878, 0.2453, 0.1379], ["O", 0.4522, 0.9617, 0.568], ["O", 0.5905, 0.632, 0.8926], ["O", 0.4872, 0.6173, 0.7118], ["O", 0.8551, 0.5447, 0.7926]]}, "structure_after_r2scan": {"lattice_angstrom": [[11.977, 0.502, -0.387], [0.502, 12.091, -0.286], [-0.387, -0.286, 11.801]], "sites_fractional": [["Ti", 0.5462, 0.1944, 0.8632], ["P", 0.5516, 0.9509, 0.5358], ["Ti", 0.7354, 0.7978, 0.6851], ["O", 0.6441, 0.4721, 0.7652], ["P", 0.1346, 0.6554, 0.0492], ["O", 0.0628, 0.6867, 0.5042], ["P", 0.4351, 0.2976, 0.6171], ["O", 0.7408, 0.0334, 0.3451], ["O", 0.7111, 0.3366, 0.1509], ["O", 0.1969, 0.2712, 0.8288], ["O", 0.6161, 0.6666, 0.1803], ["Ti", 0.1636, 0.4247, 0.8795], ["O", 0.1604, 0.0318, 0.3746], ["O", 0.378, 0.0687, 0.0738], ["O", 0.38, 0.8029, 0.9239], ["O", 0.2949, 0.467, 0.2291], ["O", 0.8786, 0.7956, 0.8031], ["O", 0.7121, 0.3488, 0.5813], ["P", 0.058, 0.0584, 0.9399], ["Ti", 0.7081, 0.3237, 0.7502], ["P", 0.2838, 0.1972, 0.7674], ["P", 0.6925, 0.0612, 0.701], ["O", 0.83, 0.1893, 0.2654], ["O", 0.6731, 0.6571, 0.687], ["O", 0.0104, 0.6849, 0.0152], ["O", 0.3383, 0.6712, 0.234], ["O", 0.5143, 0.8711, 0.1904], ["P", 0.6129, 0.7834, 0.1593], ["Ti", 0.2382, 0.3346, 0.1673], ["O", 0.2098, 0.6008, 0.3729], ["O", 0.9868, 0.4858, 0.921], ["O", 0.0524, 0.2158, 0.4269], ["O", 0.9462, 0.0483, 0.3839], ["O", 0.461, 0.2415, 0.5088], ["O", 0.0756, 0.4803, 0.4481], ["O", 0.6087, 0.0556, 0.5883], ["P", 0.1219, 0.8845, 0.1007], ["O", 0.1921, 0.3692, 0.0289], ["P", 0.4652, 0.1602, 0.118], ["Ti", 0.1348, 0.976, 0.6888], ["O", 0.3206, 0.2557, 0.6618], ["O", 0.0213, 0.8678, 0.6692], ["O", 0.2365, 0.9054, 0.5847], ["O", 0.7234, 0.3466, 0.3679], ["Ti", 0.0254, 0.3574, 0.371], ["P", 0.2491, 0.0746, 0.0892], ["O", 0.5279, 0.2698, 0.7176], ["O", 0.2748, 0.464, 0.7998], ["O", 0.6642, 0.2794, 0.8815], ["O", 0.7882, 0.6891, 0.9521], ["P", 0.9384, 0.4437, 0.8008], ["O", 0.3887, 0.7622, 0.5109], ["O", 0.1918, 0.0812, 0.9676], ["O", 0.7495, 0.1664, 0.6991], ["O", 0.0478, 0.4119, 0.7449], ["O", 0.0495, 0.8743, 0.1916], ["O", 0.0651, 0.0628, 0.5648], ["O", 0.8078, 0.1868, 0.4754], ["O", 0.6189, 0.8471, 0.5757], ["O", 0.4132, 0.423, 0.6232], ["P", 0.0718, 0.0877, 0.4393], ["O", 0.0458, 0.0457, 0.8128], ["O", 0.1216, 0.3492, 0.2615], ["P", 0.9625, 0.7715, 0.7016], ["Ti", 0.6067, 0.9705, 0.2713], ["P", 0.6711, 0.7429, 0.9218], ["O", 0.7683, 0.9561, 0.6958], ["O", 0.8652, 0.7476, 0.6104], ["O", 0.6673, 0.8258, 0.8298], ["O", 0.2116, 0.8822, 0.8007], ["O", 0.2129, 0.1685, 0.1669], ["O", 0.3963, 0.8377, 0.7181], ["P", 0.3565, 0.8541, 0.5888], ["Ti", 0.9257, 0.6536, 0.8806], ["P", 0.5966, 0.5911, 0.7518], ["O", 0.5386, 0.1025, 0.2122], ["O", 0.9845, 0.1362, 0.0036], ["O", 0.2256, 0.5544, 0.5733], ["O", 0.1868, 0.772, 0.0553], ["O", 0.6189, 0.8049, 0.0239], ["O", 0.8982, 0.3701, 0.4945], ["O", 0.7077, 0.8554, 0.2155], ["O", 0.1425, 0.612, 0.1716], ["O", 0.39, 0.1788, 0.8469], ["O", 0.8583, 0.3511, 0.7942], ["P", 0.7863, 0.3217, 0.2504], ["P", 0.8311, 0.1111, 0.3662], ["P", 0.2601, 0.5905, 0.2537], ["O", 0.2821, 0.6856, 0.7648], ["O", 0.0326, 0.6763, 0.7606], ["O", 0.2267, 0.9584, 0.1304], ["O", 0.5381, 0.1707, 0.02], ["O", 0.5457, 0.9574, 0.4086], ["O", 0.2405, 0.0888, 0.7256], ["O", 0.19, 0.5777, 0.9647], ["P", 0.7881, 0.3219, 0.4872], ["P", 0.3171, 0.8001, 0.8138], ["O", 0.615, 0.064, 0.801], ["O", 0.0655, 0.9334, 0.9868], ["P", 0.1359, 0.5877, 0.4779], ["O", 0.8965, 0.3769, 0.2665], ["Ti", 0.327, 0.5479, 0.6942], ["O", 0.3989, 0.2644, 0.1547], ["O", 0.4309, 0.9622, 0.5745], ["O", 0.598, 0.6453, 0.8799], ["O", 0.4773, 0.6036, 0.7082], ["O", 0.8682, 0.5508, 0.766]]}, "run_times": ["r²SCAN and HSE06 on the channel's crystal in our DFT code (8 atoms): 55 s on 16 vCPUs (Intel Xeon).", "melt, quench and vibrations of the glass with PET-MAD, 6 runs (107 atoms): 1,302 to 2,799 s each on 4 vCPUs (AMD EPYC, Intel Xeon).", "r²SCAN relaxation of the glass in our DFT code, 6 runs (107 atoms): 359 to 962 s each on 16 vCPUs (AMD EPYC).", "levels of the glass in our DFT code, once with HSE06 and twice with dielectric-dependent PBE0, 6 runs (107 atoms): 219 to 554 s each on 16 vCPUs (AMD EPYC, Intel Xeon).", "melt and quench of the insulator on the channel with PET-MAD, 10 runs (238 atoms): 815 to 1,969 s each on 16 vCPUs (AMD EPYC, Intel Xeon).", "r²SCAN relaxation of the stack in our DFT code, 10 runs (238 atoms): 345 to 778 s each on 16 vCPUs (AMD EPYC, Intel Xeon)."]}